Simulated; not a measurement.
{"title": "The residual resistivity of VSi2 (C40) with a long-range order of 0.90", "composition, at.%": {"V": 33.3, "Si": 66.7}, "the perfect crystal": "VSi2 (C40), P6_222 (180)", "series": ["The residual resistivity of VSi2 (C40) as it loses its order", "The residual resistivity of silicides with a long-range order of about 0.9"], "method": "The Kubo–Greenwood formula, summed by our own script on the levels and velocities of plane-wave PAW DFT in VASP 6.6.1, in r²SCAN, PBEsol and LDA, all on structures that PBEsol relaxed at 400 eV on 2×2×2 k-points. Each method has one self-consistent run on each cell, on 8 other inequivalent k-points, at 400 eV, with a Gaussian smearing of 0.1 eV and the PBE PAW datasets Si and V_pv. These cells have no spin, since PBEsol, begun with parallel moments, had kept none over 0.15 μB by the end of its relaxation, though its iterations can lose weak ones. A periodic cell conducts perfectly by itself, so each one's conductivity, as a mean over directions, was summed with an added scattering rate η of 0.1 to 0.5 eV (a Lorentzian's half width), and fitted to 1/(ρ + aη) + cη. The result is the cells' mean ρ, and the extrapolation is our own. The atoms are at rest, so it leaves out phonons, as well as grain boundaries, surfaces, spin–orbit coupling and localisation beyond the cell.", "structures found by": "Three supercells of different shapes each had 63 V and 126 Si sites. In each, 4 random atoms of each element swapped places. The long-range order is 1 less the shares of each element's sites that hold the other, so that 0 is random. Each cell was shaken and relaxed on the learned potential PET-MAD, and PBEsol then relaxed its atoms and its cell. The disorder is frozen in, and wasn't annealed. We didn't calculate whether the crystal would hold so much, or would hold it in this form, so a real film may instead have other defects, clusters or a second phase.", "our tests": "We compared about 680 of our results with about 3 defects for each 100 sites, in PBEsol, with the dilute limit by another method and program, which they needn't match exactly. In hosts with ample carriers, about 530 defects with no spin gave a median of 0.99 times that limit, with four fifths between 0.78 and 1.22 times, and all between 0.3 and 2.5. Another 70 weak scatterers, whose limit is under 5 µΩ·cm, gave 0.8 to 2.3 times, and 34 that were run with spin 0.2 to 1.9. In semimetals and other hosts with few carriers, 46 gave 0.1 to 3.3 times. That leaves out the cases that we call unresolved and ten whose guests lay in another place, and no larger amount was compared. The functionals share these errors, so their spread is no bound on them.", "lab check": "This method narrowly passed its lab check on crystals. r²SCAN (or PBEsol, for three with moments) was off by a factor of 1.32 on average, where our limit for passing is 1.35, against the measured residual resistivities of 21 crystals with 2 to 26% of vacancies or solutes. It gave 0.6 to 1.3 times the measured value, but 3.5 times for one nitride whose perfect crystal is unstable. It put in the right order all ten pairs that differ only in amount, and whose measured values differ by over 20%. None had interstitials or exchanged atoms, and none was of NiAl, TiN, Ru, Mo, Rh or Ir.", "doubts": ["The perfect crystal should give zero, but gives 17 µΩ·cm in r²SCAN, 19 µΩ·cm in PBEsol and 19 µΩ·cm in LDA, as the fit can take low transitions between a crystal's own bands for scattering. This value may be too high by about as much.", "Some of these results are doubtful; see the notes after them."], "results": {"r²SCAN": {"the residual resistivity, in µΩ·cm": 152, "the same from each cell alone, µΩ·cm": [150, 163, 142], "the same from η of 0.2 to 0.6 eV, µΩ·cm": 161, "the same for the perfect crystal, which should give zero, µΩ·cm": 17.2, "states at the Fermi level, per eV and atom": 0.5, "the perfect crystal's states there": 0.66, "energy over the perfect crystal, eV per atom": 0.111}, "PBEsol": {"the residual resistivity, in µΩ·cm": 148, "the same from each cell alone, µΩ·cm": [146, 159, 140], "the same from η of 0.2 to 0.6 eV, µΩ·cm": 158, "the same for the perfect crystal, which should give zero, µΩ·cm": 18.7, "states at the Fermi level, per eV and atom": 0.54, "the perfect crystal's states there": 0.72, "energy over the perfect crystal, eV per atom": 0.106}, "LDA": {"the residual resistivity, in µΩ·cm": 150, "the same from each cell alone, µΩ·cm": [148, 160, 141], "the same from η of 0.2 to 0.6 eV, µΩ·cm": 160, "the same for the perfect crystal, which should give zero, µΩ·cm": 18.9, "states at the Fermi level, per eV and atom": 0.54, "the perfect crystal's states there": 0.72, "energy over the perfect crystal, eV per atom": 0.107}}, "the methods' range, as % of their mean": 3, "each element's rough share of the states at the Fermi level within the atoms' spheres, in r²SCAN, %": {"V": 91, "Si": 9}, "the relaxed cells, in PBEsol": {"density, g/cm³": 4.72, "the perfect crystal's density, g/cm³": 4.76, "swelling over the perfect crystal with as many sites, % by volume (unsure by 0.5 points or more)": 0.8, "the largest principal strain of any cell against the perfect crystal, at equal volumes, % (unsure by up to 2 points)": 0.7, "rms move of the atoms from their sites, Å": 0.09, "shortest and typical distance from an atom of the first element to the nearest of the second, Å": {"V–V": [2.43, 3.06], "V–Si": [2.37, 2.48], "Si–Si": [2.37, 2.47]}}, "the first cell": {"vectors, Å": [[-11.346, 3.912, 0.01], [2.279, 3.909, -12.739], [-6.805, -11.746, -6.369]], "atoms, Å": [["Si", -9.05, -1.3, -15.94], ["Si", -12.5, -0.64, -13.8], ["Si", -12.44, -4.55, -5.29], ["Si", -11.33, -2.66, -15.94], ["Si", -7.94, -3.3, -13.8], ["Si", -12.51, -7.22, -5.31], ["Si", -6.79, -5.2, -9.52], ["Si", -10.2, -4.6, -7.41], ["Si", -7.93, -4.55, -11.66], ["Si", -9.03, -6.56, -9.53], ["Si", -5.64, -7.18, -7.42], ["Si", -7.86, -7.15, -11.66], ["Si", -4.52, -1.32, -15.91], ["Si", -7.97, -0.65, -13.81], ["Si", -7.9, -4.57, -5.27], ["Si", -6.79, -2.66, -15.91], ["Si", -3.37, -3.31, -13.79], ["Si", -7.95, -7.2, -5.29], ["Si", -10.52, -1.75, -7.51], ["Si", -9.11, -1.37, -9.61], ["Si", -12.68, -0.53, -7.42], ["Si", -10.24, -0.64, -11.7], ["Si", -11.4, -2.67, -9.61], ["Si", -7.89, -3.31, -7.37], ["Si", -9.07, -1.33, -3.14], ["Si", -10.2, 3.27, -13.78], ["Si", -10.16, -0.65, -5.24], ["Si", -11.34, -2.65, -3.17], ["Si", -5.63, 0.56, -13.78], ["Si", -10.15, -3.25, -5.27], ["Si", -13.63, -1.3, -9.54], ["Si", -5.7, -4.56, -7.39], ["Si", -4.5, -6.52, -9.55], ["Si", -12.55, -3.32, -7.4], ["Si", -14.73, -3.27, -11.67], ["Si", -13.59, -1.29, -3.17], ["Si", -3.4, -0.7, -13.81], ["Si", -3.36, -4.55, -5.29], ["Si", -2.24, -2.66, -15.91], ["Si", -10.18, 0.64, -13.8], ["Si", -14.75, -3.28, -5.28], ["Si", -4.58, -1.28, -9.53], ["Si", -7.97, -0.68, -7.4], ["Si", -5.74, -0.71, -11.66], ["Si", -6.82, -2.66, -9.52], ["Si", -3.44, -3.22, -7.4], ["Si", -5.69, -3.3, -11.65], ["Si", -4.53, -1.3, -3.16], ["Si", -5.61, 3.06, -13.86], ["Si", -5.66, -0.67, -5.26], ["Si", -6.78, -2.67, -3.15], ["Si", -1.07, 0.61, -13.85], ["Si", -5.69, -3.28, -5.28], ["Si", -6.83, 2.66, -9.56], ["Si", -10.25, 3.32, -7.42], ["Si", -7.91, 3.33, -11.61], ["Si", -9.11, 1.27, -9.56], ["Si", -5.74, 0.65, -7.45], ["Si", -8.0, 0.63, -11.67], ["Si", -7.85, 2.18, -1.35], ["Si", -6.65, 2.53, -3.39], ["Si", -10.32, 3.36, -1.05], ["Si", -7.96, 3.27, -5.38], ["Si", -9.09, 1.23, -3.27], ["Si", -5.62, 0.55, -1.02], ["Si", -7.94, 0.61, -5.33], ["Si", -11.38, 2.67, -9.53], ["Si", -3.45, -0.6, -7.44], ["Si", -1.16, -0.78, -11.66], ["Si", -2.31, -2.65, -9.55], ["Si", -10.23, 0.76, -7.44], ["Si", -12.58, 0.57, -11.67], ["Si", -11.32, 2.63, -3.18], ["Si", -3.33, -0.7, -1.05], ["Si", -1.07, -0.64, -5.3], ["Si", -2.25, -2.63, -3.2], ["Si", -7.89, 4.54, -13.78], ["Si", -12.48, 0.66, -5.29], ["Si", -2.3, 2.67, -9.49], ["Si", -5.75, 3.33, -7.51], ["Si", -3.66, 3.33, -11.7], ["Si", -4.57, 1.29, -9.54], ["Si", -1.13, 0.66, -7.43], ["Si", -3.63, 0.49, -11.67], ["Si", -5.22, 2.11, -5.45], ["Si", -9.04, -9.13, -9.52], ["Si", -12.4, -8.45, -7.43], ["Si", -9.96, -8.36, -11.66], ["Si", -4.51, 1.24, -3.14], ["Si", -1.12, 0.65, -1.06], ["Si", -3.28, 0.6, -5.31], ["Si", -11.35, -5.24, -15.88], ["Si", -14.72, -4.59, -13.77], ["Si", -12.51, -4.66, -17.99], ["Si", -10.17, -7.17, -13.81], ["Si", -11.3, -5.21, -9.55], ["Si", -14.79, -4.54, -7.4], ["Si", -12.38, -4.51, -11.65], ["Si", -13.58, -6.59, -9.53], ["Si", -10.16, -7.2, -7.42], ["Si", -12.44, -7.1, -11.64], ["Si", -1.54, 1.74, -11.67], ["Si", -9.05, 6.54, -9.5], ["Si", -7.93, -8.46, -13.76], ["Si", 1.18, 3.31, -11.66], ["Si", -0.02, 1.37, -9.52], ["Si", -7.92, 4.58, -7.48], ["Si", -10.24, 4.57, -11.71], ["Si", -15.85, -5.21, -9.54], ["Si", -7.93, -8.46, -7.41], ["Si", -5.6, -8.48, -11.66], ["Si", -6.77, -10.47, -9.54], ["Si", -14.73, -7.09, -7.43], ["Si", -10.2, 4.55, -5.27], ["Si", -13.59, -1.29, -15.93], ["Si", -5.63, -4.57, -13.79], ["Si", -5.64, -8.46, -5.31], ["Si", -4.53, -6.55, -15.93], ["Si", -12.42, -3.28, -13.78], ["Si", -14.77, -3.27, -18.03], ["Si", -6.78, -5.2, -15.91], ["Si", -10.21, -4.55, -13.78], ["Si", -7.9, -4.57, -18.03], ["Si", -9.06, -6.54, -15.92], ["Si", -5.61, -7.2, -13.8], ["Si", -1.14, 4.54, -11.64], ["V", -14.75, -5.92, -5.3], ["V", -10.21, -1.95, -13.85], ["V", -9.07, -3.92, -15.93], ["V", -10.16, -5.86, -11.68], ["V", -7.92, -5.88, -7.4], ["V", -6.77, -7.84, -9.54], ["V", -10.19, -5.87, -5.3], ["V", -5.68, -1.98, -13.81], ["V", -4.52, -3.93, -15.93], ["V", -12.49, -1.96, -11.67], ["V", -9.05, -3.94, -9.5], ["V", -10.09, -3.17, -11.66], ["V", -12.42, -1.93, -5.34], ["V", -7.93, 1.93, -13.77], ["V", -6.78, -0.03, -15.89], ["V", -5.66, -5.88, -11.66], ["V", -3.41, -5.86, -7.4], ["V", -13.6, -3.96, -9.52], ["V", -3.53, -4.64, -11.65], ["V", -5.64, -5.88, -5.29], ["V", -12.46, 1.95, -13.79], ["V", -11.31, -0.01, -15.92], ["V", -7.93, -1.98, -11.68], ["V", -5.68, -1.94, -7.39], ["V", -4.55, -3.9, -9.48], ["V", -7.93, -1.98, -5.25], ["V", -3.31, 1.86, -13.74], ["V", -4.52, -3.94, -3.18], ["V", -10.23, 1.98, -11.66], ["V", -7.99, 1.91, -7.47], ["V", -6.87, -0.02, -9.54], ["V", -10.21, 1.94, -5.31], ["V", -6.79, -0.02, -3.16], ["V", -3.45, -2.0, -11.68], ["V", -1.16, -1.93, -7.43], ["V", -11.38, -0.02, -9.5], ["V", -3.41, -1.93, -5.3], ["V", -12.44, 1.97, -1.09], ["V", -11.32, 0.0, -3.14], ["V", -5.72, 1.9, -11.67], ["V", -3.44, 1.99, -7.38], ["V", -2.31, 0.04, -9.58], ["V", -10.2, -9.82, -7.39], ["V", -2.24, 0.01, -3.19], ["V", -8.02, 5.92, -11.69], ["V", -12.46, -5.9, -13.74], ["V", -4.53, 3.91, -9.55], ["V", -6.79, 5.29, -9.69], ["V", -5.83, 4.71, -12.18], ["V", -14.7, -5.9, -11.65], ["V", -12.45, -5.86, -7.41], ["V", -11.29, -7.88, -9.58], ["V", 1.13, 1.96, -7.39], ["V", -9.13, 3.95, -9.54], ["V", -1.08, 1.96, -5.28], ["V", -5.66, -9.76, -7.43], ["V", -9.03, 3.84, -3.15], ["V", -5.66, -5.87, -18.04], ["V", -14.71, -1.98, -13.82], ["V", -13.61, -3.92, -15.89], ["V", -10.16, -5.9, -18.03], ["V", -7.91, -5.89, -13.81], ["V", -6.78, -7.83, -15.88]]}, "notes_on_the_results": {"doubts": ["The perfect crystal has few or slow carriers, which so few k-points sample poorly, so with few or weak defects the value may be off severalfold."]}, "run_times": ["relaxations with the learned potential PET-MAD, and not DFT, 4 runs (189 atoms): 39 to 49 s each on 4 vCPUs (AMD EPYC).", "PBEsol test for moments, in VASP, 4 runs (189 atoms): 1,002 to 2,491 s each on 32 vCPUs (AMD EPYC, Intel Xeon).", "PBEsol relaxation, in VASP, 4 runs (189 atoms): 495 to 2,334 s each on 32 vCPUs (AMD EPYC, Intel Xeon).", "r²SCAN single point with optical matrix elements, in VASP, 6 runs (189 atoms): 1,369 to 3,003 s each on 32 vCPUs (AMD EPYC, Intel Xeon).", "PBEsol single point with optical matrix elements, in VASP, 6 runs (189 atoms): 1,446 to 2,593 s each on 32 vCPUs (AMD EPYC).", "LDA single point with optical matrix elements, in VASP, 6 runs (189 atoms): 812 to 1,774 s each on 32 vCPUs (AMD EPYC, Intel Xeon)."]}